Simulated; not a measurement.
{"material": "amorphous La₈₀Mg₁₂Sr₈ oxynitride with 6% N", "nominal_atomic_percent": {"La": 33.91, "Mg": 5.09, "N": 3.46, "O": 54.16, "Sr": 3.39}, "how_its_cells_were_made": "The learned potential PET-MAD-S 1.6 cooled 6 melts of about 98 atoms (starting temperature 3300 to 4100 K) at 72 to 270 K/ps, with its pressure corrected to DFT's, to 45% of their starting temperature, and then to 300 K in a few ps. VASP, in r²SCAN+rVV10 without spin, then relaxed each glass's atoms and volume at 0 K. Springs kept the hot anions from pairing. So fast a quench leaves more disorder than a real glass has, and the composition may really crystallise or unmix.", "cell": "Number 4 of 6. One cell's values scatter about the glass's.", "atoms_in_the_cell": {"La": 34, "Mg": 5, "N": 4, "O": 53, "Sr": 3}, "structure": {"method": "A learned potential's quench, last relaxed in r²SCAN+rVV10 by our DFT code.", "cubic_cell_side_angstrom": 12.017, "positions_angstrom": {"La": [[5.2, 0.43, 2.26], [3.19, 7.81, 2.63], [0.3, 5.95, 3.2], [0.56, 9.1, 5.47], [1.14, 10.92, 2.36], [1.0, 8.74, 11.64], [4.84, 3.37, 9.77], [4.63, 9.41, 11.61], [6.96, 8.89, 2.48], [8.04, 6.0, 8.61], [6.38, 9.18, 8.35], [11.51, 11.99, 10.59], [5.8, 5.97, 11.78], [2.72, 10.18, 8.53], [2.53, 4.49, 5.78], [11.08, 1.27, 5.05], [11.83, 2.56, 1.2], [8.77, 9.07, 11.15], [8.75, 3.48, 3.31], [0.99, 4.57, 10.74], [4.96, 0.67, 7.63], [11.24, 7.79, 8.65], [5.83, 5.73, 3.94], [2.87, 0.85, 11.53], [9.07, 11.96, 1.59], [8.75, 3.11, 10.5], [7.54, 11.46, 4.91], [9.76, 5.83, 0.5], [2.84, 6.7, 8.75], [9.65, 11.05, 7.87], [2.59, 0.93, 4.85], [3.37, 3.63, 1.91], [8.94, 7.96, 5.54], [6.68, 0.14, 10.78]], "Mg": [[10.3, 9.02, 2.43], [4.99, 7.26, 6.43], [6.46, 3.16, 1.09], [4.22, 9.82, 4.89], [5.34, 2.56, 5.06]], "N": [[1.72, 1.08, 1.79], [5.68, 10.62, 3.63], [4.11, 2.15, 3.54], [4.89, 2.54, 11.94]], "O": [[0.87, 7.56, 1.64], [6.81, 3.86, 4.87], [9.15, 8.0, 1.18], [9.25, 3.94, 8.46], [3.8, 2.36, 6.45], [10.79, 4.06, 11.36], [3.79, 5.4, 10.6], [6.36, 1.15, 5.9], [11.54, 0.42, 8.39], [1.32, 8.49, 7.71], [4.06, 5.66, 6.95], [6.91, 7.2, 6.94], [11.06, 8.09, 3.99], [7.8, 9.95, 6.57], [4.24, 8.52, 7.68], [9.86, 3.31, 5.26], [7.3, 1.62, 2.13], [8.05, 4.28, 0.6], [5.02, 10.84, 9.38], [0.97, 2.46, 5.76], [7.95, 10.63, 9.51], [11.1, 10.48, 1.16], [4.78, 11.6, 0.12], [6.72, 1.79, 9.09], [9.84, 6.58, 7.17], [1.22, 4.31, 1.17], [0.68, 6.81, 10.28], [9.3, 0.9, 11.43], [3.45, 1.47, 9.28], [2.98, 8.55, 10.27], [8.87, 10.18, 3.3], [0.48, 11.43, 4.61], [0.69, 5.88, 5.46], [5.55, 4.78, 1.87], [1.39, 4.49, 8.36], [7.7, 6.96, 3.72], [10.81, 9.7, 9.97], [10.56, 4.64, 2.38], [4.77, 7.84, 4.57], [9.45, 6.96, 10.25], [2.9, 5.44, 3.5], [1.6, 11.02, 10.6], [7.39, 10.52, 0.57], [2.44, 9.5, 4.0], [5.19, 7.76, 1.28], [10.24, 1.6, 2.84], [10.63, 9.29, 6.79], [0.81, 2.04, 10.89], [6.82, 4.66, 10.07], [3.52, 11.21, 6.34], [9.24, 0.57, 6.2], [2.74, 9.56, 1.03], [6.58, 7.94, 10.44]], "Sr": [[11.16, 4.58, 6.87], [1.38, 2.03, 8.23], [8.05, 2.64, 6.81]]}}, "density": {"method": "The volume that VASP's r²SCAN+rVV10 gave after the learned potential's quench.", "known_error": "It was 4% from the measured density (root mean square) in 45 oxide glasses and dense films.", "g_per_cm3": 5.75}, "thermal_conductivity": {"method": "Calculated by the harmonic theory of Allen and Feldman, in r²SCAN+rVV10 without spin, by our plane-wave PAW DFT code. That relaxed the cell's atoms again at its volume, to 0.003 eV/Å, and found its force constants by perturbation theory, at 500 eV and Γ. They were interpolated to 4×4×4 wavevectors, with the long-ranged forces of the Born charges. A mode's diffusivity sums its couplings to the others by the heat flux, and we gave that sum's delta function a Gaussian's standard deviation of 0.82 meV, which is four spacings of the lower half of the modes. The modes have Bose–Einstein statistics, and the structure is frozen at every temperature. Anharmonicity, the long free paths of sound waves, any electrons' heat and a film's interfaces are left out.", "known_error": "It usually reads low, and it failed its check on films. For about 55 bulk oxide glasses at room temperature, it gave a median 0.8 of the measured value, and 0.65 to 1.1 for eight in ten. About a quarter of those were measured as diffusivities, which we multiplied by our own heat capacities. For 19 oxide and nitride films the median was 0.8 too, but that range was 0.5 to 1.6, and it predicted the changes between one laboratory's films no better than assuming none. In–Zn and In–Ga–Zn oxides read 0.45 to 0.75, and no oxide of Hf or Zr could be checked. Other temperatures are nearly unchecked, and the cold values can be much lower still, as Si₃N₄'s was at 100 K.", "cautions": ["Some of these results are doubtful; see the notes after them."], "at_300_k_w_per_m_k": 0.686, "along_x_y_and_z_at_300_k_w_per_m_k": [0.663, 0.687, 0.709], "by_temperature_w_per_m_k": {"100 K": 0.419, "150 K": 0.536, "200 K": 0.61, "250 K": 0.656, "300 K": 0.686, "400 K": 0.721, "500 K": 0.738, "600 K": 0.748}, "notes_on_the_results": {"cautions": ["In this cell, the Bragg reflections are near or over our limit for a glass, so there may be some crystalline order."]}}, "dielectric_response": {"method": "Perturbation theory in r²SCAN+rVV10 by our DFT code, on a shifted 2×2×2 mesh, with the ions' part from the harmonic modes at Γ. One soft mode can dominate that part in a cell.", "known_error": "These weren't themselves checked against measurements. In 356 oxide cells both constants were a median 2% above those of a method in VASP, whose static constant erred by about 25% against measured oxides. That one was 1.6 to 1.8 times too high for five of nine films with much La or Zr, and only 0.4 to 0.6 of the four highest measured constants, those of Nb₂O₅, SrTa₂O₆, LaLuO₃ and a bismuth borate.", "electronic_dielectric_constant": 4.3, "static_dielectric_constant": 21.9, "mean_born_charges_e": {"La": 3.94, "Mg": 1.91, "N": -3.09, "O": -2.62, "Sr": 2.54}}, "notes_on_the_results": {"remarks": ["2 of the 6 melts showed Bragg peaks at first, and ended amorphous only when cooled again, faster."]}, "run_times": ["r²SCAN+rVV10 relaxation, perturbation theory with a field and Allen–Feldman sums in our DFT code (99 atoms): 722 s on 16 vCPUs (AMD EPYC)."]}